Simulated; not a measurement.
{"material": "amorphous SiO₂/largely crystalline HfO₂ with an oxide layer of 50% Al and 50% Dy", "family": "dipole layers between amorphous silica and largely crystalline hafnia", "design": {"dopant": "Al", "codopant": "Dy", "share": 50}, "added_cations_1e14_per_cm2": {"Al": 3.63, "Dy": 3.63}, "method": "Learned potentials made this structure. NEP89 quenched the two films, and PET-MAD relaxed them, and then, with every mass set to 25 u, melted the middle of the stack at 5000 K, held it at 3200 K for 4.5 ps, cooled it to 1400 K in 9 ps and then to 100 K, and relaxed it. r²SCAN in our DFT code at 500 eV (PAW, Γ point, dipole correction) then relaxed it for up to 12 steps, towards 0.12 eV/Å. Atoms tagged 0 stayed where the potentials put them, and those tagged 2 moved as one body. The undoped stacks' and crystalline oxides' values were calculated beforehand in our DFT code, with the same PAW files. A threshold shift is the vacuum step of a blank, which is the same stack with a layer of HfO₂, less this stack's. The learned potential is poor for open 4f shells, so it melted Y in place of Dy, and only the DFT relaxation tells the two apart. There Dy is trivalent, with its 4f electrons held in the core, so their levels are left out of the gap.", "check_against_measurements": "This method missed its check: for six elements, differences between mean shifts were 0.32 V off, where 0.25 was allowed and predicting no change gives 0.44. That supports a large change's direction, and not its size. The other quantities are unchecked. Measured with Al alone, in other stacks: +40 mV for each 10¹⁴/cm² (Suarez-Segovia et al., IEEE Electron Device Letters), and +0.12 V for 0.56 nm of its oxide (Zheng et al., IEEE Transactions on Electron Devices, 2022). Measured with Dy alone, in other stacks: about −0.25 V from a 1 nm cap, of which an unknown share reached the interface (Van Elshocht et al., Journal of Vacuum Science and Technology B 27, 209, 2009).", "limits": "There is no silicon channel, gate metal or fixed charge, and the layer was put at the interface by hand. The potentials have no explicit long-range electrostatics. PET-MAD's energies favour large dipoles more than r²SCAN's do, so it probably exaggerates differences between layers. The slab's free faces can set its gap. The melt's height is fixed by an assumed volume for each oxide, which the added thickness mostly repeats.", "note": "This is one small glass. Its step scatters from glass to glass by 0.6 to 1.2 V, depending on the layer, so only the mean of many is a prediction. A state's shares are as our DFT code divides it among the atoms, and another division would give other shares.", "caution": "Some of these results are doubtful; see the notes after them.", "zero_of_the_shifts": "The blank only adds HfO₂ to HfO₂, which should shift nothing, yet its vacuum step lies 0.26 ± 0.05 V from that of the stack with no layer, for an unknown cause. So the zero of these shifts is unsure by about that much, and those from the blank were mostly more negative than the measured ones. This layer's mean shift is negative from the blank and positive from the stack with no layer, so the calculation doesn't show which way it moves a threshold.", "threshold_shift_of_all_cells_V": {"mean": -0.203, "standard_error": 0.077, "cells": 127, "mean_from_the_stack_with_no_layer": 0.067}, "r2SCAN": {"vacuum_step_hafnia_less_silica_eV": -0.489, "slab_gap_eV": 4.207, "highest_filled_state_shares": {"O": 0.95, "Si": 0.0, "Hf": 0.04, "Al": 0.0, "Dy": 0.01}, "lowest_empty_state_shares": {"O": 0.58, "Si": 0.09, "Hf": 0.22, "Al": 0.02, "Dy": 0.08}, "threshold_shift_V": -1.119, "largest_force_left_eV_per_angstrom": 0.252, "dopants": {"Al": {"effective_coordination_number": 3.97, "oxygen_bond_angstrom": 1.764, "share_of_its_oxygens_on_Si": 0.15, "share_of_its_oxygens_on_Hf": 0.69}, "Dy": {"effective_coordination_number": 4.69, "oxygen_bond_angstrom": 2.23, "share_of_its_oxygens_on_Si": 0.35, "share_of_its_oxygens_on_Hf": 0.65}}, "Si_O_Si_bridges": 44, "oxygens_on_one_Si": 8, "O_O_bonds": 0}, "structure_from_the_learned_potentials": {"cell_angstrom": [10.5, 10.5, 29.0], "elements": "O O O Si O Si O Si O O O Si Si O Si O Si O O Si O O O Si Si O O O Si Si O Si O Si O Si O Si O Si O O Si O Si O O O O Si O O O O O O O O O O Si O Si O Si O O O O O Si O Hf Hf O Hf O O O O O O Hf O Hf Hf O Hf O Hf O O O O O Hf Hf Hf O O Hf O Hf O O O O Hf Hf O O O Hf O O O Hf O O Hf O O O Hf O O O O O O Hf O Hf O O O Hf O O Hf O O Hf O Al O O O Dy O Dy O O Dy Al O O Al O O O Al O Dy", "tags": "11101001101000111110100100000011100101010110010010110101001111001000111022211212212212111122111211121212112121212212112221222121211121221212122111111111111111111111", "positions_angstrom": [[2.542, 5.85, 10.128], [3.898, 2.442, 12.319], [4.424, 0.949, 10.058], [3.048, 6.274, 8.667], [5.858, 6.0, 10.054], [3.704, 4.766, 6.202], [3.866, 1.414, 7.712], [4.093, 2.672, 13.943], [10.482, 8.396, 11.973], [5.513, 8.206, 5.587], [6.545, 4.943, 12.219], [8.765, 9.824, 6.52], [5.03, 0.634, 8.529], [2.208, 0.648, 5.764], [1.496, 8.992, 12.042], [6.034, 10.065, 12.687], [5.64, 7.347, 9.211], [7.991, 8.582, 11.602], [8.521, 1.677, 10.034], [8.962, 6.721, 6.711], [4.007, 5.662, 12.303], [8.94, 5.704, 7.991], [10.147, 10.12, 5.676], [2.571, 6.132, 11.715], [7.987, 1.631, 8.507], [7.657, 6.452, 5.741], [0.04, 3.918, 9.148], [5.44, 9.821, 7.638], [5.764, 9.775, 6.031], [8.961, 4.293, 8.788], [1.549, 9.79, 13.459], [6.393, 8.772, 11.777], [0.759, 1.359, 9.169], [3.611, 1.467, 6.112], [2.461, 5.691, 5.599], [5.47, 5.961, 12.885], [8.666, 0.412, 7.71], [9.204, 1.868, 11.496], [1.766, 6.825, 7.846], [0.765, 10.248, 9.317], [6.324, 6.992, 7.785], [7.917, 4.383, 10.04], [4.033, 2.441, 10.704], [6.371, 1.542, 8.58], [6.106, 6.777, 6.179], [9.304, 0.298, 12.02], [8.414, 3.063, 7.858], [5.112, 5.533, 5.776], [1.715, 9.831, 10.618], [1.471, 6.856, 6.237], [5.941, 8.623, 10.194], [9.823, 9.587, 9.752], [4.819, 0.511, 5.436], [5.289, 3.46, 10.352], [8.879, 8.308, 7.116], [8.319, 2.594, 12.586], [3.632, 4.993, 7.823], [3.628, 3.132, 5.79], [2.525, 7.74, 12.047], [0.188, 2.551, 11.387], [9.363, 9.335, 11.292], [5.798, 7.54, 12.667], [1.202, 9.896, 6.182], [1.726, 8.403, 5.702], [6.418, 4.599, 10.627], [1.096, 9.805, 7.786], [4.09, 7.516, 8.866], [7.354, 10.024, 5.703], [2.473, 2.228, 17.691], [2.561, 2.968, 10.139], [0.946, 2.77, 9.948], [10.402, 6.494, 5.969], [4.242, 9.251, 23.13], [9.499, 9.246, 23.143], [5.388, 0.498, 23.564], [3.17, 9.219, 19.439], [4.456, 7.727, 16.1], [0.462, 2.246, 21.746], [9.805, 5.588, 14.93], [5.714, 5.75, 21.746], [5.385, 4.001, 23.56], [1.921, 4.005, 19.795], [4.238, 5.747, 23.13], [8.244, 2.246, 21.56], [8.281, 9.252, 16.025], [1.58, 0.498, 22.028], [7.367, 4.071, 19.97], [8.457, 5.796, 19.505], [4.023, 0.074, 16.706], [6.05, 7.313, 17.764], [0.465, 9.248, 21.747], [8.24, 5.75, 21.559], [1.829, 0.522, 19.87], [5.655, 2.532, 14.325], [7.481, 2.217, 17.766], [1.574, 7.497, 22.024], [1.118, 4.677, 14.314], [3.327, 2.233, 19.523], [7.768, 6.121, 17.684], [2.948, 0.503, 23.503], [0.455, 0.394, 18.259], [0.142, 7.492, 23.558], [3.477, 5.525, 19.438], [5.384, 7.498, 23.561], [4.362, 7.518, 19.001], [7.027, 0.448, 19.883], [8.203, 0.498, 23.521], [3.908, 5.782, 15.846], [4.239, 2.247, 23.132], [4.494, 3.838, 19.515], [2.987, 5.744, 21.541], [0.391, 6.347, 17.496], [1.576, 3.996, 22.025], [2.993, 9.259, 21.543], [1.879, 6.308, 15.145], [5.72, 9.251, 21.751], [8.589, 2.459, 19.328], [7.287, 7.564, 15.675], [2.945, 3.999, 23.499], [9.496, 2.244, 23.142], [0.46, 5.745, 21.742], [7.005, 7.475, 19.822], [8.199, 7.499, 23.516], [6.83, 3.999, 22.042], [0.141, 3.995, 23.56], [3.283, 1.428, 14.628], [2.992, 2.246, 21.542], [10.348, 2.268, 18.106], [2.945, 7.5, 23.493], [9.628, 7.625, 19.583], [8.302, 9.356, 19.463], [9.758, 4.371, 19.04], [9.494, 5.744, 23.141], [6.581, 10.402, 15.564], [8.198, 3.997, 23.516], [8.248, 9.256, 21.56], [0.927, 4.016, 17.852], [0.146, 0.495, 23.563], [1.942, 7.293, 19.927], [6.834, 0.499, 22.045], [4.315, 0.446, 19.326], [5.719, 2.248, 21.752], [6.829, 7.499, 22.042], [9.564, 0.49, 19.733], [0.35, 10.003, 14.788], [3.296, 4.048, 14.52], [2.795, 5.223, 17.581], [6.946, 9.188, 17.814], [4.673, 9.586, 14.922], [9.419, 9.623, 17.665], [7.513, 5.456, 15.624], [5.542, 5.66, 14.468], [1.576, 9.042, 18.221], [5.993, 0.7, 17.808], [0.264, 6.824, 15.807], [1.426, 5.259, 12.414], [0.878, 3.59, 15.926], [2.692, 1.173, 16.253], [1.126, 0.361, 16.147], [10.239, 8.42, 15.412], [5.44, 5.486, 17.07], [0.659, 7.569, 18.729], [9.135, 0.091, 14.732], [7.281, 1.138, 13.769]]}, "structure_after_r2SCAN": {"cell_angstrom": [10.5, 10.5, 29.0], "elements": "O O O Si O Si O Si O O O Si Si O Si O Si O O Si O O O Si Si O O O Si Si O Si O Si O Si O Si O Si O O Si O Si O O O O Si O O O O O O O O O O Si O Si O Si O O O O O Si O Hf Hf O Hf O O O O O O Hf O Hf Hf O Hf O Hf O O O O O Hf Hf Hf O O Hf O Hf O O O O Hf Hf O O O Hf O O O Hf O O Hf O O O Hf O O O O O O Hf O Hf O O O Hf O O Hf O O Hf O Al O O O Dy O Dy O O Dy Al O O Al O O O Al O Dy", "tags": "11101001101000111110100100000011100101010110010010110101001111001000111022211212212212111122111211121212112121212212112221222121211121221212122111111111111111111111", "positions_angstrom": [[2.618, 5.739, 10.093], [3.897, 2.167, 12.277], [4.415, 0.839, 10.037], [3.048, 6.274, 8.667], [5.758, 5.854, 9.986], [3.704, 4.766, 6.202], [3.866, 1.414, 7.712], [4.232, 2.207, 13.882], [10.514, 8.251, 11.841], [5.513, 8.206, 5.587], [6.606, 4.848, 12.161], [8.765, 9.824, 6.52], [5.03, 0.634, 8.529], [2.208, 0.648, 5.764], [1.54, 8.816, 11.893], [6.042, 9.851, 12.625], [5.623, 7.246, 9.208], [8.033, 8.378, 11.615], [8.498, 1.676, 10.05], [8.962, 6.721, 6.711], [4.018, 5.482, 12.36], [8.94, 5.704, 7.991], [10.147, 10.12, 5.676], [2.608, 5.936, 11.684], [7.987, 1.631, 8.507], [7.657, 6.452, 5.741], [0.04, 3.918, 9.148], [5.44, 9.821, 7.638], [5.764, 9.775, 6.031], [8.961, 4.293, 8.788], [1.61, 9.649, 13.261], [6.432, 8.542, 11.789], [0.703, 1.315, 9.218], [3.611, 1.467, 6.112], [2.461, 5.691, 5.599], [5.494, 5.728, 12.94], [8.666, 0.412, 7.71], [9.177, 1.781, 11.523], [1.766, 6.825, 7.846], [0.739, 10.199, 9.303], [6.324, 6.992, 7.785], [7.899, 4.352, 10.015], [4.015, 2.316, 10.688], [6.371, 1.542, 8.58], [6.106, 6.777, 6.179], [9.243, 0.172, 11.956], [8.414, 3.063, 7.858], [5.112, 5.533, 5.776], [1.752, 9.674, 10.493], [1.471, 6.856, 6.237], [5.985, 8.456, 10.221], [9.796, 9.521, 9.712], [4.819, 0.511, 5.436], [5.272, 3.342, 10.375], [8.879, 8.308, 7.116], [8.349, 2.433, 12.703], [3.632, 4.993, 7.823], [3.628, 3.132, 5.79], [2.539, 7.544, 11.993], [0.16, 2.494, 11.421], [9.36, 9.198, 11.245], [5.78, 7.348, 12.744], [1.202, 9.896, 6.182], [1.726, 8.403, 5.702], [6.391, 4.501, 10.586], [1.096, 9.805, 7.786], [4.09, 7.516, 8.866], [7.354, 10.024, 5.703], [2.63, 1.689, 17.297], [2.543, 2.875, 10.156], [0.918, 2.741, 9.971], [10.402, 6.494, 5.969], [4.314, 8.448, 22.759], [9.57, 8.443, 22.772], [5.46, -0.305, 23.193], [3.216, 8.559, 19.084], [4.634, 7.106, 15.915], [0.534, 1.443, 21.375], [9.983, 5.103, 14.444], [5.786, 4.947, 21.374], [5.456, 3.198, 23.189], [1.943, 3.203, 19.449], [4.31, 4.944, 22.759], [8.316, 1.443, 21.188], [8.382, 8.625, 15.691], [1.651, -0.305, 21.657], [7.426, 3.264, 19.578], [8.413, 4.997, 19.067], [4.023, -0.707, 16.51], [5.998, 6.614, 17.588], [0.537, 8.445, 21.376], [8.312, 4.947, 21.188], [1.878, -0.232, 19.498], [5.798, 2.203, 14.226], [7.637, 1.341, 17.419], [1.646, 6.694, 21.653], [1.211, 4.093, 14.018], [3.377, 1.563, 19.18], [7.587, 5.293, 17.21], [3.02, -0.3, 23.132], [0.498, -0.417, 17.967], [0.213, 6.689, 23.187], [3.538, 4.824, 19.041], [5.456, 6.695, 23.19], [4.416, 6.943, 18.844], [7.071, -0.393, 19.534], [8.274, -0.305, 23.15], [3.852, 5.208, 15.736], [4.311, 1.444, 22.761], [4.534, 3.105, 19.255], [3.059, 4.942, 21.17], [0.234, 5.766, 17.04], [1.648, 3.193, 21.654], [3.065, 8.456, 21.172], [1.989, 5.754, 14.881], [5.791, 8.448, 21.38], [8.694, 1.678, 18.984], [7.695, 6.946, 15.023], [3.017, 3.196, 23.128], [9.568, 1.441, 22.771], [0.531, 4.942, 21.371], [7.045, 6.676, 19.459], [8.271, 6.696, 23.145], [6.902, 3.196, 21.67], [0.213, 3.192, 23.189], [3.585, 0.839, 14.489], [3.064, 1.443, 21.171], [10.468, 1.48, 17.84], [3.017, 6.697, 23.122], [9.636, 6.804, 19.246], [8.379, 8.544, 19.113], [9.767, 3.644, 18.59], [9.566, 4.941, 22.77], [6.635, 9.788, 15.336], [8.27, 3.194, 23.144], [8.32, 8.453, 21.189], [0.947, 3.253, 17.491], [0.218, -0.308, 23.192], [1.955, 6.465, 19.544], [6.906, -0.304, 21.674], [4.37, -0.24, 19.047], [5.79, 1.445, 21.381], [6.901, 6.696, 21.671], [9.602, -0.314, 19.413], [0.408, 9.581, 14.562], [3.356, 3.503, 14.465], [2.562, 4.601, 17.294], [7.037, 8.406, 17.434], [4.776, 8.984, 14.664], [9.517, 8.782, 17.352], [7.842, 4.899, 15.059], [5.597, 5.183, 14.445], [1.612, 8.266, 17.876], [6.057, -0.08, 17.574], [0.36, 6.339, 15.408], [1.473, 4.959, 12.214], [0.747, 2.949, 15.536], [2.824, 0.499, 16.024], [1.23, -0.218, 15.937], [10.393, 7.94, 14.985], [4.984, 4.896, 17.343], [0.668, 6.799, 18.373], [9.208, -0.355, 14.582], [7.392, 0.754, 13.774]]}, "notes_on_the_results": {"known_limit": "Where our DFT code holds a lanthanide's 4f shell in the core, it uses pslibrary's PAW files with an added f projector. That projector was set by agreement with VASP, so a repeat in VASP isn't wholly independent. "}, "run_times": ["melt and quench of 2 cells with the learned potential PET-MAD, 64 runs (164 atoms): 2,225 to 6,183 s each on 4 vCPUs (AMD EPYC, Intel Xeon).", "r²SCAN relaxation in our DFT code, 128 runs (164 atoms): 113 to 864 s each on 16 vCPUs (AMD EPYC, Intel Xeon).", "HSE06 single point in our DFT code, 4 runs (164 atoms): 510 to 821 s each on 16 vCPUs (AMD EPYC, Intel Xeon)."]}